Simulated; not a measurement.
{"formula": "Ta3Nb13", "space_group": "Amm2", "property": "Bader charges", "method": {"name": "r²SCAN, with Bader's analysis of the density", "program": "our DFT code", "known_error": "In our tests on over 100 crystals, our DFT code's and VASP's mean charges of an element differed by 0.01 e in the median, and by about 0.3 e at most, in perchlorates, where our DFT code's match a calculation with all the electrons."}, "notes": ["Sites are numbered by element in the order of the structure's list, and are given only where an element's atoms differ by 0.05 e or more.", "A Bader charge is not an oxidation state: in a salt it's usually smaller, and in an alloy it also counts how the atoms share the space.", "Our own script averages the atoms' charges, and gives any maximum of the density on a bond between two like atoms of a non-metal or metalloid to those atoms.", "Electrons between the atoms, as in an electride, count as an atom's unless the density has a maximum there.", "The values leave out spin–orbit coupling."], "values": {"mean_charges_e": {"Ta": -0.16, "Nb": 0.04}, "charges_of_unlike_sites_e": {"Nb1": 0.02, "Nb2": 0.07, "Nb3": 0.02, "Nb4": 0.0, "Nb5": 0.07, "Nb6": 0.02, "Nb7": 0.05}, "mean_basin_volumes_Å3": {"Ta": 19.1, "Nb": 17.8}}, "structure": {"cell": {"a": 6.597, "b": 9.349, "c": 9.351}, "sites": [["Ta", "2a", 0, 0, 0], ["Ta", "4c", 0.2501, 0, 0.2506], ["Nb", "2a", 0, 0, 0.5009], ["Nb", "2b", 0.5, 0, -0.0001], ["Nb", "2b", 0.5, 0, 0.501], ["Nb", "4c", 0.2503, 0, 0.7501], ["Nb", "4d", 0, 0.2495, 0.7504], ["Nb", "4e", 0.5, 0.2495, 0.7504], ["Nb", "8f", 0.2503, 0.2498, 0.5004]], "relaxed_in": "r²SCAN", "starting_structure": "a calculated one from the Alexandria database"}, "ground_state": {"method": "r²SCAN", "program": "our DFT code", "energy_above_hull_meV_per_atom": 0, "magnetic_order": "none"}, "run_times": {"this_property": ["Our DFT code, r²SCAN single point with Bader charges (16 atoms, 320 k-points): 39 s on 16 vCPUs (AMD EPYC)."]}}